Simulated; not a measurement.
{"step": "cyclo[CH(SiCl3)CHCHCHCH]* → cyclo[CH(SiCl2)CHCHCHCH]* + Cl*", "face": "HfSi(210)", "about": "Part of a network of reactions for the thermal atomic layer deposition of HfSi on itself. The slab was cut from the crystal at rev-vdW-DF2's lattice (a = 6.878, b = 3.778, c = 5.234 Å), and is 6.0 Å thick, with its lowest 42% of atoms held and Si outermost. In rev-vdW-DF2 it had the lowest surface energy of 39 endings of 9 low-index faces that aren't polar, each in its smallest cell, at chemical potentials midway between those of the film's equilibria with its two neighbouring solids. In rev-vdW-DF2's tests of this slab with Cl, CO and an adatom, a finer k-mesh than the energies' moved an energy of adsorption by up to 0.004 eV (0.2%), a wider cell (where the site was the same) by 0.009 eV (0.5%), and more held layers by 0.07 eV (4.1%), where the percentages are of those energies' mean size.", "method": "Plane-wave PAW DFT in our DFT code. rev-vdW-DF2 made the structures and vibrations, from starts that learned potentials proposed, and r²SCAN+rVV10, optB88-vdW and RPBE are single points on those structures. optB88-vdW is close kin to rev-vdW-DF2, so their agreement shows little, and RPBE has no dispersion, so it binds large fragments too weakly. A star marks what is adsorbed. Each fragment is alone in its cell on a clean face, where a film that grows is crowded and rough. Energies are electronic, with no zero-point energy unless they say so. The slab is Hf24Si24, with its lowest 20 atoms held, in a cell of 1.07 nm² by 25 Å, with a dipole correction. Its k-mesh is 2×2 shifted for structures and 3×3 for energies, which are extrapolated from a Gaussian smearing of 0.2 eV. Each energy had a search for lower electronic states. rev-vdW-DF2's also tested for a magnet, and the other methods have spin only where it found one. Wavenumbers are with the slab held still, so by the reduced mass the stretch of a bond to one of its atoms is too low, by up to about half where that atom is much the lighter. Reactants and products are each at their lowest found, and apart, from runs that aren't among those timed here. For a metal complex that any cycle doses, a whole silane, H2, O2, O3 and N2O, that is only among the forms in which it lands from the gas. Free molecules and solids were relaxed in rev-vdW-DF2 too, in cells and meshes of their own, and each method has one cutoff for them and the slab. Atoms count as bonded within 1.22 times the sum of their covalent radii plus 0.1 Å, and hollows of different stacking aren't told apart.", "search": "The learned potential PET-MAD began 18 scans and 40 guesses with the bonds half made, and refined the lowest, which it also tried at 24 other places. Another learned potential climbed from 32 copies of the lowest tops. DFT tried 3 of the lowest paths, and a lower one may exist. Moves between sites and conformers are taken to be faster than the step. One calculator jumped between all these structures, which is the likely cause of any warning on its trajectory's energy.", "known_errors": ["Against 15 barriers of small molecules on Ru, Rh, Ir and NiAl, derived from measurements (three are those of functionals that match molecular beams, one of them RPBE), the mean absolute error was 0.41 eV (46% of the mean size) in rev-vdW-DF2, 0.50 (55%) in r²SCAN+rVV10, 0.35 (39%) in optB88-vdW and 0.16 (18%) in RPBE. On average rev-vdW-DF2 put the 7 from the gas 0.56 eV (77%) too low, the 5 splittings on the surface 0.29 eV (31%) too low and the 3 recombinations 0.28 eV (22%) too high. In rev-vdW-DF2, 29 differences between them of over 0.2 eV (0.87 on average) were 58% off, and 86% had the right sign. So rev-vdW-DF2 missed our pass mark (0.2 eV and 25%, with differences under 50% off and 85% right in sign). RPBE met it. Trends between faces are barely tested. No measured case had a halogen, a precursor or a large ligand, or was on Mo or a silicide.", "A random 162 steps were searched again on PET-MAD alone, about three times as hard and from another seed. In rev-vdW-DF2 its top was over 0.1 eV lower (about 14% of a typical barrier) in 24, and that much higher in 11. Only 10 of the lower ones were converged saddles that lead to the products, and those were at most 0.5 eV lower.", "As a test of the program alone, VASP made r²SCAN+rVV10 single points on the same structures for 1099 steps of smaller fragments without spin. Its barriers differed from our DFT code's by a mean 0.004 eV (0.6% of their mean size), and by at most 0.03."], "outcome": "The top is a saddle that was converged on DFT's forces, with a negative curvature along its mode. DFT relaxations from its two sides gave the structures before and after it. Those could stop at 0.05 eV/Å, so either may be a shelf and no true minimum.", "top_above_the_reactants_eV": {"rev-vdW-DF2": 0.33, "r²SCAN+rVV10": 0.44, "optB88-vdW": 0.43, "RPBE": 0.78, "range": "0.45 eV, 91% of their mean size (0.11 eV without RPBE)"}, "top_above_the_free_molecule_eV": {"rev-vdW-DF2": -0.83, "r²SCAN+rVV10": -0.77, "optB88-vdW": -0.83, "RPBE": 1.03, "range": "1.86 eV, 215% of their mean size (0.06 eV without RPBE)", "signs": "differ, but only by RPBE's"}, "reaction_energy_eV": {"rev-vdW-DF2": -2.07, "r²SCAN+rVV10": -1.99, "optB88-vdW": -2.08, "RPBE": -1.72, "range": "0.36 eV, 18% of their mean size (0.09 eV without RPBE)", "signs": "agree"}, "rates": {"about": "By transition-state theory, at kT/h over the highest in free energy of the top and the two sides, with no tunnelling, diffusion or count of equivalent paths. Where two fragments meet, a constant is per site, and is to be multiplied by both coverages. The adsorbate's atoms vibrate harmonically on a rigid slab, with imaginary modes and those under 50 cm⁻¹ raised to that, which understates the entropy of what is loosely bound.", "°C": [200, 300, 400], "forward": {"rev-vdW-DF2_zero_point_change_to_the_top_eV": -0.05, "rev-vdW-DF2_prefactor_over_the_top_at_300_°C_per_s": "2.8e+11", "log10_rate_constant_per_s": {"rev-vdW-DF2": [8.4, 8.9, 9.3], "r²SCAN+rVV10": [7.3, 8.0, 8.6], "optB88-vdW": [7.4, 8.1, 8.6], "RPBE": [3.7, 5.0, 6.0], "range": [4.7, 3.9, 3.3], "range_without_RPBE": [1.1, 0.9, 0.7]}}, "backward": {"rev-vdW-DF2_zero_point_change_to_the_top_eV": -0.02, "rev-vdW-DF2_prefactor_over_the_top_at_300_°C_per_s": "3.2e+11", "log10_rate_constant_per_s": {"rev-vdW-DF2": [-13.8, -9.4, -6.3], "r²SCAN+rVV10": [-14.0, -9.6, -6.5], "optB88-vdW": [-14.9, -10.4, -7.1], "RPBE": [-14.8, -10.2, -7.0], "range": [1.1, 1.0, 0.8], "range_without_RPBE": [1.1, 1.0, 0.8]}}, "from_the_gas": {"about": "Of an ideal gas that is trapped at every collision, and then either leaves or takes this step, on 15 sites a nm².", "collisions_per_site_and_s_at_10_Pa": [5700.0, 5200.0, 4800.0], "log10_chance_per_collision": {"rev-vdW-DF2": [0.0, 0.0, -0.2], "r²SCAN+rVV10": [0.0, -0.1, -0.4], "optB88-vdW": [0.0, 0.0, -0.2], "RPBE": [-17.0, -15.1, -13.7], "range": [17.0, 15.1, 13.5], "range_without_RPBE": [0.0, 0.1, 0.2]}}}, "in_rev-vdW-DF2": {"apart": {"cyclo[CH(SiCl3)CHCHCHCH]*": "Cl to 1 Hf; C to 1 Hf (×2)", "Cl*": "Cl to 1 Hf", "cyclo[CH(SiCl2)CHCHCHCH]*": "Cl to 1 Hf (×2); Si to 1 Hf; C to 1 Hf"}, "along_the_path": {"before": {"eV_against_the_top_on_the_structures_mesh": -0.35, "parting_Cl1–Si2_Å": 2.05, "bonded": "Cl to 1 Hf; C to 1 Hf (×2); H to 1 Hf; C to 2 Hf; C to 1 Si"}, "top": {"eV_against_the_top_on_the_structures_mesh": 0.0, "parting_Cl1–Si2_Å": 2.15, "bonded": "Cl to 1 Hf (×2); C to 1 Hf (×2); H to 1 Hf; C to 2 Hf"}, "after": {"eV_against_the_top_on_the_structures_mesh": -1.15, "parting_Cl1–Si2_Å": 3.06, "bonded": "Cl to 1 Hf (×2); Si to 1 Si; C to 1 Hf (×2); H to 1 Hf; C to 2 Hf"}}, "at_the_top": {"bonds_to_the_slab_Å": {"Cl1–Hf(s)": [3.01], "Cl4–Hf(s)": [2.91], "C5–Hf(s)": [2.76], "H6–Hf(s)": [2.13], "C7–Hf(s)": [2.62, 2.71], "C9–Hf(s)": [2.42]}, "own_bonds_Å": {"Cl1–Si2": 2.15, "Si2–Cl3": 2.06, "Si2–Cl4": 2.18, "Si2–C5": 1.89, "C5–H6": 1.17, "C5–C7": 1.52, "C7–C9": 1.46, "C9–C11": 1.44, "C5–C13": 1.49, "C11–C13": 1.37}, "bader_charge_e": -0.86, "bader_charges_e": {"Cl1": -0.74, "Si2": 2.58, "Cl3": -0.72, "Cl4": -0.73, "C5": -0.72, "C7": -0.3, "C9": -0.27, "C11": -0.01, "C13": -0.07}, "work_function_eV": {"clean": 4.4, "with_it": 4.26}, "d_band_centre_of_the_bonded_atoms_when_clean_eV": 1.39, "largest_move_of_a_slab_atom_Å": 0.2, "wavenumbers_cm-1": "95i 29 66 77 85 96 119 129 166 185 193 208 229 257 312 430 445 513 541 622 681 713 772 802 885 890 960 982 995 1033 1070 1093 1241 1279 1339 1365 1472 2081 3048 3062 3096 3123", "structure_Å": "Cl1 0.00 0.00 2.57; Si2 0.91 1.94 2.83; Cl3 0.87 2.05 4.88; Cl4 2.98 2.51 2.47; C5 -0.06 3.30 1.96; H6 0.73 3.52 1.13; C7 -1.47 2.92 1.51; H8 -1.76 1.87 1.59; C9 -2.38 3.91 2.08; H10 -3.39 3.64 2.40; C11 -1.58 4.89 2.77; H12 -1.98 5.78 3.25; C13 -0.25 4.58 2.71; H14 0.58 5.18 3.08; Hf(s) -0.56 -0.40 -0.36; Hf(s) 3.37 3.11 -0.35; Hf(s) -0.02 2.94 -0.78; Hf(s) -2.88 4.22 -0.27"}}, "notes": ["cyclo[CH(SiCl3)CHCHCHCH]* is taken as it lands from the gas, with no full bond from its Si to the slab. A form with one may be much lower, and may be the one in which it lands on another face.", "In RPBE the reactant lies above the free molecule at this structure, so that method's rates here mean little."], "run_times": ["a search for a fragment's poses with the learned potential PET-MAD (62 atoms): 776 s on 16 vCPUs (Intel Xeon).", "a search for a step's saddles with the learned potential PET-MAD (62 atoms): 946 s on 16 vCPUs (AMD EPYC).", "rev-vdW-DF2 search for a saddle and its ends in our DFT code, with the learned potential PET-MAD choosing the steps, 2 runs (62 atoms): 621 to 1,421 s each on 16 vCPUs (AMD EPYC, Intel Xeon).", "rev-vdW-DF2 relaxation of a slab in our DFT code (48 atoms): 69 s on 16 vCPUs (Intel Xeon).", "rev-vdW-DF2 single point on a slab in our DFT code, with a search for lower electronic states, 3 runs (48 to 62 atoms): 46 to 225 s each on 16 vCPUs (AMD EPYC).", "r²SCAN+rVV10 single point on a slab in our DFT code, with a search for lower electronic states, 2 runs (48 to 62 atoms): 94 to 136 s each on 16 vCPUs (AMD EPYC).", "optB88-vdW single point on a slab in our DFT code, with a search for lower electronic states, 2 runs (48 to 62 atoms): 55 to 79 s each on 16 vCPUs (AMD EPYC, Intel Xeon).", "RPBE single point on a slab in our DFT code, with a search for lower electronic states, 2 runs (48 to 62 atoms): 33 to 123 s each on 16 vCPUs (AMD EPYC, Intel Xeon).", "searches for saddles and their ends with a learned potential, and not DFT (62 atoms): 23 s on one shared H100.", "rev-vdW-DF2 force constants of an adsorbate by finite differences in our DFT code, 3 runs (62 atoms): 311 to 1,252 s each on 16 vCPUs (AMD EPYC, Intel Xeon)."]}